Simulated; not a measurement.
{"formula": "SrMn3Al9", "space_group": "C2/m", "property": "altermagnetism and spin splitting", "method": {"name": "r²SCAN", "program": "dft", "known_error": "Its classing of a given order agreed with a second analysis for all 137 antiferromagnets in our tests, so it is as sure as the calculated order and structure."}, "notes": ["In the calculated order, spins are opposed in all of the Mn2–Mn2 pairs at 2.59 Å. An element's sites are numbered as they come in the structure. The real crystal's pattern can be another.", "The remaining notes are on the crystal's structure and ground state.", "r²SCAN can give a metal moments that are too large, or that the real one lacks, and can choose the wrong order."], "values": {"is_altermagnet": false, "largest_spin_moment_within_a_sphere_μB": 2.98}, "structure": {"cell": {"a": 5.184, "b": 13.022, "c": 6.872, "beta": 111.46}, "sites": [["Sr", "2a", 0, 0, 0], ["Mn", "2d", 0, 0.5, 0.5], ["Mn", "4e", 0.25, 0.25, 0], ["Al", "2c", 0, 0, 0.5], ["Al", "8j", 0.1019, 0.3834, 0.2237], ["Al", "8j", 0.1789, 0.1768, 0.3456]], "relaxed_in": "r²SCAN", "starting_structure": "a calculated one, made by putting other elements into a structure from the Materials Project or the Crystallography Open Database and relaxing it with the learned potential PET-OMat"}, "ground_state": {"method": "r²SCAN", "program": "dft", "energy_above_hull_meV_per_atom": 31, "magnetic_order": "antiferromagnetic"}, "notes_on_the_results": {"notes": ["It isn't an altermagnet, since a translation takes one spin's atoms to the other's, which makes the two spins' bands the same at every k-point. None of the orders that were searched is one.", "The remaining notes are on the crystal's structure and ground state.", "Against the structure on which the magnetic orders were first compared, the lowest one's relaxation shifts atoms by up to 0.04 Å."]}}